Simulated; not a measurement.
{"formula": "Ba4AgBi3O12", "space_group": "Im-3m", "property": "phonon spectrum", "method": {"name": "harmonic phonons by finite displacements in r²SCAN", "program": "Our DFT code for the forces and phonopy 4.13 for the interpolation, with our own scripts for the force constants and sums", "known_error": "In our tests of r²SCAN, 11 of 136 crystals with a measured structure had an imaginary mode, and in 7 crystals whose lowest mode was at 20i to 73i cm⁻¹, VASP's lay within 9 cm⁻¹ of it."}, "notes": ["The force constants are from frozen waves at 3 distinct wavevectors, on a superlattice that is at least 14 Å across.", "The electrons are smeared by 0.15 eV, which weakens any anomaly that comes from the Fermi surface.", "The zone's boundary is listed only where a wave doubles the cell.", "In a metal an imaginary mode can depend on the functional: in our test on a compound without moments, one of about 70i cm⁻¹ in r²SCAN was a real 75 in PBEsol.", "The k-points can move a metal's low modes far: in our tests a denser mesh raised one by half in one metal, and made a large imaginary one real in another.", "The dispersion's lines are in the reciprocal axes of the conventional cell, and run from Γ up to the wave that doubles the primitive cell. A point with * is interpolated, which is least sure for the lowest branches, and can make a real mode imaginary.", "A negative frequency is an imaginary one.", "The vibrations are calculated without spin–orbit coupling, which can shift them with such heavy atoms.", "The remaining notes are on the crystal's structure and ground state.", "r²SCAN puts Cu's and Ag's filled d levels too high, so such a compound's gap is typically 0.8 to 1.5 eV too narrow, and can close."], "caution": "Some of these results are doubtful; see the notes after them.", "structure": {"cell": {"a": 8.587}, "sites": [["Ag", "2a", 0, 0, 0], ["Ba", "8c", 0.25, 0.25, 0.25], ["Bi", "6b", 0, 0.5, 0.5], ["O", "12d", 0.25, 0, 0.5], ["O", "12e", 0.2608, 0, 0]], "relaxed_in": "r²SCAN", "starting_structure": "a calculated one from the Alexandria database"}, "values": {"has_imaginary_modes": true, "most_imaginary_frequency_cm-1": -104, "most_imaginary_at": "H", "highest_frequency_cm-1": 614, "optical_frequencies_at_gamma_cm-1": [-77, -77, -77, 41, 60, 60, 60, 74, 74, 76, 76, 76, 87, 87, 87, 105, 105, 105, 156, 156, 156, 156, 156, 156, 162, 162, 162, 167, 167, 167, 184, 184, 184, 235, 235, 235, 238, 238, 238, 267, 267, 267, 336, 336, 336, 434, 434, 472, 525, 525, 525, 531, 550, 550, 550, 569, 569], "frequencies_at_zone_boundary_cm-1": {"H": [-104, -104, -104, 49, 49, 49, 74, 74, 74, 78, 78, 78, 86, 86, 86, 87, 87, 87, 97, 125, 125, 148, 148, 148, 159, 159, 159, 178, 178, 178, 189, 189, 189, 197, 197, 197, 215, 215, 215, 224, 224, 224, 292, 292, 292, 334, 334, 334, 474, 474, 517, 526, 526, 526, 548, 548, 563, 563, 563, 614], "N": [-27, 38, 50, 51, 51, 58, 67, 70, 70, 75, 75, 76, 77, 80, 82, 83, 86, 90, 91, 98, 99, 118, 118, 132, 136, 145, 147, 156, 157, 168, 176, 186, 190, 191, 208, 216, 217, 225, 229, 230, 257, 263, 268, 276, 317, 319, 321, 324, 458, 498, 513, 517, 524, 527, 529, 537, 542, 559, 559, 564]}, "dispersion_cm-1": {"(ζ, 0, 0)": {"ζ = 0": [-77, -77, -77, 0, 0, 0, 41, 60, 60, 60, 74, 74, 76, 76, 76, 87, 87, 87, 105, 105, 105, 156, 156, 156, 156, 156, 156, 162, 162, 162, 167, 167, 167, 184, 184, 184, 235, 235, 235, 238, 238, 238, 267, 267, 267, 336, 336, 336, 434, 434, 472, 525, 525, 525, 531, 550, 550, 550, 569, 569], "ζ = 1/2*": [-89, 17, 17, 45, 49, 49, 58, 58, 72, 77, 77, 77, 80, 81, 81, 87, 89, 92, 92, 98, 98, 118, 131, 134, 155, 158, 161, 161, 170, 170, 179, 185, 185, 188, 188, 218, 219, 219, 230, 241, 247, 247, 277, 277, 279, 313, 338, 338, 450, 471, 504, 526, 526, 526, 535, 541, 558, 558, 558, 578], "ζ = 1": [-104, -104, -104, 49, 49, 49, 74, 74, 74, 78, 78, 78, 86, 86, 86, 87, 87, 87, 97, 125, 125, 148, 148, 148, 159, 159, 159, 178, 178, 178, 189, 189, 189, 197, 197, 197, 215, 215, 215, 224, 224, 224, 292, 292, 292, 334, 334, 334, 474, 474, 517, 526, 526, 526, 548, 548, 563, 563, 563, 614]}, "(ζ, ζ, 0)": {"ζ = 0": [-77, -77, -77, 0, 0, 0, 41, 60, 60, 60, 74, 74, 76, 76, 76, 87, 87, 87, 105, 105, 105, 156, 156, 156, 156, 156, 156, 162, 162, 162, 167, 167, 167, 184, 184, 184, 235, 235, 235, 238, 238, 238, 267, 267, 267, 336, 336, 336, 434, 434, 472, 525, 525, 525, 531, 550, 550, 550, 569, 569], "ζ = 1/4*": [-64, -60, -39, 33, 38, 44, 61, 61, 63, 69, 73, 75, 79, 79, 82, 87, 91, 100, 101, 111, 116, 121, 126, 129, 144, 147, 153, 158, 163, 167, 174, 185, 185, 189, 190, 216, 222, 224, 234, 244, 254, 254, 262, 264, 268, 329, 332, 337, 447, 465, 484, 524, 526, 527, 532, 543, 547, 554, 565, 567], "ζ = 1/2": [-27, 38, 50, 51, 51, 58, 67, 70, 70, 75, 75, 76, 77, 80, 82, 83, 86, 90, 91, 98, 99, 118, 118, 132, 136, 145, 147, 156, 157, 168, 176, 186, 190, 191, 208, 216, 217, 225, 229, 230, 257, 263, 268, 276, 317, 319, 321, 324, 458, 498, 513, 517, 524, 527, 529, 537, 542, 559, 559, 564]}, "(ζ, ζ, ζ)": {"ζ = 0": [-77, -77, -77, 0, 0, 0, 41, 60, 60, 60, 74, 74, 76, 76, 76, 87, 87, 87, 105, 105, 105, 156, 156, 156, 156, 156, 156, 162, 162, 162, 167, 167, 167, 184, 184, 184, 235, 235, 235, 238, 238, 238, 267, 267, 267, 336, 336, 336, 434, 434, 472, 525, 525, 525, 531, 550, 550, 550, 569, 569], "ζ = 1/2*": [52, 52, 58, 58, 58, 61, 61, 61, 63, 77, 77, 77, 84, 84, 84, 87, 87, 90, 90, 90, 99, 121, 121, 121, 139, 147, 147, 147, 156, 156, 156, 184, 184, 199, 199, 199, 236, 236, 236, 252, 252, 264, 264, 264, 320, 324, 324, 324, 511, 511, 511, 518, 518, 519, 519, 519, 548, 549, 549, 549], "ζ = 1": [-104, -104, -104, 49, 49, 49, 74, 74, 74, 78, 78, 78, 86, 86, 86, 87, 87, 87, 97, 125, 125, 148, 148, 148, 159, 159, 159, 178, 178, 178, 189, 189, 189, 197, 197, 197, 215, 215, 215, 224, 224, 224, 292, 292, 292, 334, 334, 334, 474, 474, 517, 526, 526, 526, 548, 548, 563, 563, 563, 614]}}, "density_of_states": {"bin_width_cm-1": 40, "percent_of_modes": [2, 16, 16, 9, 12, 9, 7, 3, 4, 0, 0, 2, 3, 12, 3, 0], "percent_imaginary": 3.2}, "mean_frequency_cm-1": null, "zero_point_energy_meV_per_atom": null, "vibrational_entropy_J_per_K_mol_atoms": null, "isochoric_heat_capacity_J_per_K_mol_atoms": null}, "ground_state": {"method": "r²SCAN", "program": "our DFT code", "energy_above_hull_meV_per_atom": 0, "magnetic_order": "none"}, "notes_on_the_results": {"notes": ["The imaginary modes weren't calculated again with more k-points, although too few can make one where the bands are steep.", "There are imaginary modes at 3 of the 3 wavevectors that were calculated. The lowest calculated mode is 104i cm⁻¹ at H. It has 100% of its kinetic energy on O. O moves furthest. So the crystal, as calculated, would distort at 0 K, unless zero-point motion prevents it. Heat can make such a structure stable, which harmonic phonons can't show.", "The sums over the modes don't count as values, since they need every mode to be real. With every imaginary mode, which is 3.2% of all, taken as a real one of the same size, the sums over the zone give a mean frequency of 226 cm⁻¹, a zero-point energy of 42.1 meV per atom, and at 298 K an entropy of 31.8 and a heat capacity of 21.9 J/(K·mol of atoms). The lowest gap in the spectrum runs from 338 to 434 cm⁻¹.", "It's calculated as a metal, without LO–TO splitting, so if the real crystal has a gap, the top of each band of modes may be too low."]}, "run_times": {"this_property": ["Our DFT code, r²SCAN single point (20 atoms, 6×6×6 k-mesh): 25 s on 4 vCPUs (AMD EPYC).", "Our DFT code, r²SCAN single point, 19 runs: from 33 s (20 atoms, 6×6×6 k-mesh) to 3.1 min (40 atoms, 108 k-points) on 16 vCPUs, summing to 27 min.", "phonopy, phonon spectrum and thermal properties from given force constants (20 atoms): 2 s on 4 vCPUs (AMD EPYC).", "phonopy, phonon density of states from given force constants (20 atoms): 2 s on 4 vCPUs (AMD EPYC).", "phonopy, phonon dispersion from given force constants (20 atoms): 2 s on 4 vCPUs (AMD EPYC).", "Together these used 7.3 vCPU-hours."]}}